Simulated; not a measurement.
{"defect": "H in place of O", "place": "8.1 Å from the electrode's outer plane at interface 1, in the amorphous Al₂O₃", "stack": "amorphous Al₂O₃ between Ru(0001) electrodes", "series": ["H in place of O, in a stack of amorphous Al₂O₃ between Ru(0001) electrodes, by its depth", "Impurities in place of O in the middle of the oxide, in a stack of amorphous Al₂O₃ between Ru(0001) electrodes, by the element", "H in place of O in the middle of the oxide, for amorphous Al₂O₃ between electrodes, by the electrode"], "model": "The clean cell has 215 atoms and an area of 95 Å², with sides of 9.8 and 9.8 Å. It repeats the electrode and the oxide with no vacuum, so it's a shorted capacitor with two interfaces, whose outer planes of metal are 18.9 Å apart. The electrode is 5 atomic planes of hcp Ru(0001). It has r²SCAN's lattice. The oxide has its exact formula, with no further oxygen for the electrode. So thin a glass lies partly in layers along the electrodes. The learned potential PET-MAD melted the oxide and cooled it over 19 ps to its bulk's density, with springs that kept the electrode whole and the layers from mixing. r²SCAN took the lowest of 3 such stacks, tried 14 local disturbances on it (none of the last round lowered it by over 0.06 eV), and relaxed its atoms and period. It is one model, and a real interface has many structures. A barrier comes from a straight line through the oxide's inner potentials, extended towards the metal, though in a glass they can bend. ", "method": "Plane-wave PAW DFT, with waves that fade out about a cutoff of 510 eV and end at 561, a shifted 2×2×1 k-mesh and 0.2 eV of Gaussian smearing, extrapolated to none. The meta-GGA r²SCAN and the screened hybrid HSE06 each relaxed all the atoms, and the meta-GGA LAK is a single point on r²SCAN's structures. Each functional's last run had a search for lower electronic states, and a free spin unless a note says otherwise. A hybrid gives the oxide the widest gap of these, and is the least suited to the metal. The learned potential PET-MAD relaxed 13 starts at this site. r²SCAN relaxed 3 of the resulting forms, and then the lowest with its ions moved as for a higher and a lower charge. HSE06 began from r²SCAN's lowest, from any near rival of another charge, and with those moves if a level lay near the Fermi level. Before r²SCAN's lowest form was chosen, another learned potential relaxed 64 distortions of the best so far, and r²SCAN relaxed 3 of the new forms that it gave. The lattice is the clean stack's. Every formation energy includes r²SCAN's step to a 4×4×1 mesh, which is +0.03 eV. The oxide's band edges are its bulk's in the same functional, lined up by the potential at its inner atoms. A glass's lie in the tails of its bands. The cell is neutral, so any charge on the defect comes from the electrodes, whose Fermi level sets it. Every value is for this cell's 10.5 × 10¹³ defects per cm², with no correction to a lone defect. Inside the oxide that density favours smaller charges, lowers a positive defect's levels and raises a negative one's. No value has vibrations or temperature.", "known_errors": "Against 10 measured barriers for electrons, in stacks with stoichiometric interfaces, HSE06 was 1.34 eV off on average (42% of their size), mostly too low. That failed our check, as it did no better between like cases than predicting no change. Against 8 measured barriers for electrons, in stacks with oxidised interfaces, HSE06 was 0.80 eV off on average (25% of their size), mostly too low. That failed our check, as it did no better between like cases than predicting no change. A defect's shift of the barrier had the measured sign in 9 of 9 cases in HSE06, as a median over sites, though 7 of those medians were under 0.1 eV. No formation energy or size of a shift was checked. Where this model's barriers differ from a real gate's, a defect inside the oxide can take another charge there, and its energy differs by about its charge times that. In r²SCAN, doubling the cell's area (at one k-point) lowered the formation energies of charged defects inside the oxide by 0.07 to 0.21 eV in HfO₂ (four cases, averaging 3.5% of their mean size) and by 0.4 to 0.5 eV in SiO₂ (three, 23%). It moved two in amorphous Al₂O₃ by −0.1 and +0.7 eV, the second of which had rebuilt the small cell's glass, and two at an interface by up to 0.06 eV. A harder search, from other random starts, agreed within 0.02 eV in 22 of 23 sampled cases, and lowered one O vacancy in a glass by 1.4 eV (23%). Both used only PET-MAD. Further starts from another learned potential lowered 5 of 50 cases by over 0.1 eV, by a median of 0.4 eV (19%) and up to 4.8, and the method says whether this case had those. No search annealed, so a lower form can still be missed, above all in a glass.", "notes": ["In r²SCAN Al189 has left its site, 7.9 Å from the electrode's outer plane at interface 1, in the amorphous Al₂O₃, for a place 1.7 Å away and 8.3 Å from the electrode's outer plane at interface 1, in the amorphous Al₂O₃. So the values are of the defect together with that rearrangement.", "In HSE06 and r²SCAN the bonding also changed over 5 Å from the defect (6 bonds), which is particular to this model, and the bands' shifts include that dipole. Atoms there moved by up to 0.9 Å, so in another cell the energy could differ by half an eV or more.", "With a free spin HSE06 makes a false magnet of this electrode (0.30 μB on its average atom), so its values here have no spin.", "In LAK the spins of far atoms differ from the clean stack's, which adds noise to that energy."], "conventions": "A formation energy exchanges atoms with H₂ molecules and O₂ molecules. Edges and peaks count from the Fermi level, and the near atoms' places from the defect, with z rising through the oxide from interface 1 to 2. The barrier runs from the Fermi level to the oxide's conduction edge, and HSE06's is for its own relaxed stack. The bands' shift fades towards a far electrode because the two are shorted. A peak is one in the density of Kohn–Sham states on the oxide's atoms near the defect, between −5 and +2.8 eV, and isn't a charge transition level. An orbital of both spins that lay wholly on those atoms would count as two states. The defect's charge state counts from the clean site, and is inferred from the count of electrons, the spin and the electrode's gain of Bader electrons, where those agree. Other charge states are given if they were found within 0.7 eV in r²SCAN, or 0.35 in HSE06. The electrode's gain is a tenth to four fifths of the charge, since the oxide's polarisation offsets part of it, and its outer layer can take part.", "the_site_in_the_clean_stack_in_r²SCAN": [{"atom": "O175", "bonds_angstrom": ["Al 1.81", "Al 1.85", "Al 1.85"], "bader_charge": -1.72}], "inferred_charge_state": {"HSE06": "+1", "LAK": "+1", "r²SCAN": "+1"}, "agreement_of_the_functionals": {"formation_energy": "the same sign in all, with a spread of 0.30 eV, or 13% of its mean size"}, "relaxed_structure": {"HSE06": {"bonds_angstrom": {"H216": {"Al147": 1.72, "Al168": 1.93}}, "new_bonds_between_host_atoms_angstrom": {"Ru2–Al183": 2.51, "Ru63–O201": 2.34, "O85–Al140": 2.11, "Al87–O129": 1.78, "O89–Al156": 1.86, "O90–Al189": 1.82, "Al94–O116": 1.93, "O120–Al144": 1.77, "O125–Al155": 1.87, "O130–Al158": 2.17, "Al140–O178": 1.79, "O162–Al189": 1.78}, "broken_bonds_angstrom": {"O85–Al189": 3.24, "Al87–O89": 2.75, "O90–Al144": 4.05, "O116–Al189": 3.63, "O121–Al140": 2.61, "O129–Al183": 3.05, "O178–Al187": 2.87}, "largest_move_of_a_host_atom_angstrom": {"within 5 Å": 1.79, "beyond": 0.85}, "near_atoms_angstrom": {"H216": [0.0, 0.0, 0.0], "Al147": [-0.65, -1.12, -1.14], "Al168": [1.69, 0.53, -0.76], "O195": [0.96, -0.57, -1.99], "O191": [2.2, 0.25, 1.03], "O118": [-2.11, -1.25, 0.04], "O179": [1.34, 2.31, -0.71], "O99": [-1.61, 1.57, -1.72], "O111": [-1.61, 0.93, 2.17], "Al144": [-2.68, 0.03, 1.08], "Al155": [1.94, -1.41, 1.91], "O90": [0.45, -2.43, 1.85], "Al196": [-0.34, 2.79, -1.31], "O176": [-0.18, -2.9, -1.12], "O117": [-1.56, -0.71, -2.62], "Al109": [-0.97, 2.52, 1.85], "Al141": [1.83, 1.21, 2.5]}}, "r²SCAN": {"bonds_angstrom": {"H216": {"Al147": 1.72, "Al168": 1.94}}, "new_bonds_between_host_atoms_angstrom": {"O85–Al140": 2.1, "Al87–O129": 1.78, "O89–Al156": 1.87, "O90–Al189": 1.83, "Al94–O116": 1.93, "O120–Al144": 1.76, "O125–Al155": 1.87, "O130–Al158": 2.21, "Al140–O178": 1.8, "O162–Al189": 1.79}, "broken_bonds_angstrom": {"O85–Al189": 3.24, "Al87–O89": 2.73, "O90–Al144": 4.0, "O116–Al189": 3.62, "O121–Al140": 2.52, "O129–Al183": 3.05, "O178–Al187": 2.86}, "largest_move_of_a_host_atom_angstrom": {"within 5 Å": 1.73, "beyond": 0.82}}}, "other_minima_without_the_electronic_search": {"r²SCAN": [{"eV_higher": 0.12, "bonded_to": "one Al"}, {"eV_higher": 1.77, "bonded_to": "two Al"}, {"bonded_to": "two Al"}]}, "electrons": {"HSE06": {"those_edges_as_the_layer_of_defects_shifts_them_eV": {"valence": -3.47, "conduction": 1.97}, "peaks_that_it_adds_in_that_gap": "none found", "bader_electrons_gained_by_the_electrode": 0.6, "bader_charges": {"H216": -0.78, "Al147": 2.55, "Al168": 2.56}, "their_changes_from_the_clean_stack": {"Al147": -0.04, "Al168": -0.02}, "shift_of_the_oxide's_bands_eV_by_distance_from_that_interface": {"4 Å": -0.12, "7 Å": -0.2, "11 Å": -0.06, "13 Å": 0.16, "15 Å": 0.03}}, "LAK": {"those_edges_as_the_layer_of_defects_shifts_them_eV": {"valence": -2.79, "conduction": 1.69}, "peaks_that_it_adds_in_that_gap": "none found", "bader_electrons_gained_by_the_electrode": 0.7, "bader_charges": {"H216": -0.81, "Al147": 2.57, "Al168": 2.58}, "their_changes_from_the_clean_stack": {"Al147": -0.03, "Al168": -0.02}, "spin_on_the_near_atoms_muB": 0.0, "shift_of_the_oxide's_bands_eV_by_distance_from_that_interface": {"4 Å": -0.07, "7 Å": -0.19, "11 Å": -0.04, "13 Å": 0.18, "15 Å": 0.03}}, "r²SCAN": {"those_edges_as_the_layer_of_defects_shifts_them_eV": {"valence": -2.68, "conduction": 1.69}, "peaks_that_it_adds_in_that_gap": "none found", "bader_electrons_gained_by_the_electrode": 0.68, "bader_charges": {"H216": -0.79, "Al147": 2.56, "Al168": 2.57}, "their_changes_from_the_clean_stack": {"Al147": -0.03, "Al168": -0.02}, "spin_on_the_near_atoms_muB": 0.0, "shift_of_the_oxide's_bands_eV_by_distance_from_that_interface": {"4 Å": -0.08, "7 Å": -0.19, "11 Å": -0.05, "13 Å": 0.17, "15 Å": 0.02}}}, "run_times": ["search of the defect's forms with the learned potential PET-MAD (215 atoms): 151 s on 16 vCPUs (AMD EPYC).", "relaxation with r²SCAN, 10 runs (215 atoms): 51 to 1,867 s each on 16 vCPUs (AMD EPYC, AMD EPYC 9755, Intel Xeon, Intel Xeon 6975P-C).", "single point with r²SCAN, 4 runs (215 atoms): 232 to 1,015 s each on 16 vCPUs (AMD EPYC, Intel Xeon 6975P-C).", "relaxations with a learned potential, and not DFT (215 atoms): 13 s on one shared H100.", "single point with HSE06, 2 runs (215 atoms): 47 to 897 s each on one H200.", "single point with HSE06, 2 runs (215 atoms): 46 s each on one H100.", "relaxation with HSE06 (215 atoms): 26 s on one H100.", "relaxation with HSE06, 2 runs (215 atoms): 464 to 1,919 s each on 32 vCPUs (AMD EPYC, Intel Xeon).", "single point with LAK, 2 runs (215 atoms): 1,353 to 3,755 s each on 16 vCPUs (AMD EPYC, Intel Xeon 6975P-C)."]}